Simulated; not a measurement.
{"formula": "KClF4", "space_group": "I4/mcm", "property": "band gap under pressure", "method": {"name": "r²SCAN, from cells of slightly less and more volume with the shape and atoms relaxed, at 0 K", "program": "dft", "known_error": "In our tests of r²SCAN on nine mostly stiff crystals without moments, the gap's dE/d ln V was on average 1.0 eV from the measured one and its dE/dP 7 meV per GPa, though a soft crystal's error per GPa can be many times that."}, "notes": ["The remaining notes are on the crystal's structure and ground state.", "The gap of a halide in r²SCAN is typically 25 to 35% too narrow, by our tests."], "caution": "Some of these results are doubtful; see the notes after them.", "values": {"gap_slope_with_pressure_meV_per_GPa": 6.7, "gap_slope_with_log_volume_eV": -0.16, "least_direct_gap_slope_with_log_volume_eV": -0.42, "hydrostatic_bulk_modulus_GPa": 24.3}, "structure": {"cell": {"a": 6.096, "c": 10.756}, "sites": [["K", "4a", 0, 0, 0.25], ["Cl", "4d", 0, 0.5, 0], ["F", "16l", 0.1493, 0.6493, 0.1192]], "relaxed_in": "r²SCAN", "starting_structure": "a calculated one, made by putting other elements into a structure from the Materials Project or the Crystallography Open Database and relaxing it with the learned potential PET-OMat"}, "ground_state": {"method": "r²SCAN", "program": "dft", "energy_above_hull_meV_per_atom": 0, "band_gap_eV": 4.01, "magnetic_order": "none"}, "notes_on_the_results": {"notes": ["With 2% less and more volume (steps of 0.02 in ln V), and the shape and atoms relaxed, the pressure changes by +0.52 and −0.46 GPa, which is a bulk modulus of 24.3 GPa. Each 1% of volume changes a by 0.40% and c by 0.21%.", "The r²SCAN gap changes by +4 meV when squeezed and by −2 meV when stretched, so dE/d ln V is −0.16 eV and dE/dP is 6.7 meV per GPa.", "The least direct gap changes by +10 meV when squeezed and by −7 meV when stretched, so its dE/d ln V is −0.42 eV and its dE/dP is 17.4 meV per GPa.", "A slope of under 1 eV in the volume is within the method's error, so even its sign is unsure."]}, "run_times": {"this_property": ["r²SCAN relaxation in a fixed cell, 7 runs (12 atoms, 200 k-points): from 3 s to 19 s (both of those: 3 steps) on 16 vCPUs, summing to 54 s.", "r²SCAN single point with band energies, 3 runs (12 atoms, 75 k-points, bands at 38 k-points): 14 to 15 s each on 4 vCPUs (Intel Xeon), summing to 44 s.", "Together these used 17 vCPU-minutes."]}}